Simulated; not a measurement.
{"formula": "Pt3Ag2", "space_group": "Cm", "property": "relaxed structure and formation energy", "method": {"name": "r²SCAN", "program": "our DFT code", "known_error": "On alloys and other crystals with few anions or none in our tests, it missed measured formation enthalpies by 0.05 eV per atom and volumes by 1.5% on average. Its competing phases and elements may have used any of our builds. Put on one zero, their energies agreed within 0.13 meV per atom in nine of ten, but about one magnetic run in fifty ended in another state."}, "notes": ["A learned potential took the relaxation's first steps, and DFT finished it. No distortion of lower symmetry was looked for, except any that an order of spins or orbitals brings, so the crystal may be unstable against one.", "The values with spin–orbit coupling rest on a further run, with no atom moved. All the others leave it out. In our tests on six compounds, our DFT code and VASP differed by 0.01 eV per atom on average in the coupling's effect on the formation energy.", "The hull is built from a list of measured and predicted phases of these elements, in the same method. Most of those were relaxed by a learned potential and then loosely by DFT, which in a few left the potential's cell as it was.", "In our tests the cohesive energies of 22 transition metals missed by 0.4 eV per atom on average, and a compound carries its elements' errors in proportion.", "The states at the Fermi level are averaged over about 0.1 eV.", "A label such as Pt1 counts that element's sites, in the structure's order.", "The formation energy is relative to fcc Pt and fcc Ag."], "caution": "Some of these results are doubtful; see the notes after them.", "values": {"formation_energy_eV_per_atom": -0.019, "energy_above_hull_meV_per_atom": 46, "cohesive_energy_eV_per_atom": 4.58, "band_gap_eV": 0.0, "states_at_fermi_level_per_eV_per_atom": 0.85, "unenhanced_sommerfeld_coefficient_mJ_per_K2_per_mol_of_atoms": 2.0, "density_g_per_cm3": 16.74, "volume_Å3_per_atom": 15.89, "magnetic_order": "none", "formation_energy_with_spin_orbit_eV_per_atom": -0.009, "band_gap_with_spin_orbit_eV": 0.0, "states_at_fermi_level_with_spin_orbit_per_eV_per_atom": 0.79, "dimensions_of_bonding": 3, "is_polar": true, "nearest_neighbours_Å": {"Ag–Ag": 2.78, "Pt–Pt": 2.78}, "neighbours": {"Pt1": "7 Pt at 2.78 to 2.83 Å and 5 Ag (1 at 2.84 and 4 at 2.86 Å) [cuboctahedron]", "Pt2 and Pt4": "8 Pt at 2.78 to 2.87 Å and 4 Ag at 2.81 to 2.92 Å [cuboctahedron]", "Pt3 and Pt5": "9 Pt at 2.78 to 2.87 Å and 3 Ag at 2.79 to 2.88 Å [cuboctahedron]", "Pt6": "5 Pt (4 at 2.78 and 1 at 2.86 Å) and 7 Ag (4 at 2.81, 2 at 2.85 and 1 at 2.89 Å) [cuboctahedron]", "Ag1": "5 Ag (2 at 2.78, 1 at 2.84 and 2 at 2.88 Å) and 7 Pt (4 at 2.81, 1 at 2.83 and 2 at 2.88 Å) [cuboctahedron]", "Ag2": "7 Ag at 2.78 to 2.84 Å and 5 Pt (2 at 2.85, 2 at 2.86 and 1 at 2.92 Å) [cuboctahedron]", "Ag3": "2 Ag at 2.78 Å and 10 Pt at 2.79 to 2.86 Å [cuboctahedron]", "Ag4": "8 Ag at 2.78 to 2.88 Å and 4 Pt (1 at 2.84, 2 at 2.86 and 1 at 2.89 Å) [cuboctahedron]"}, "lowest_mixture_of_other_formulas": [{"formula": "PtAg", "space_group": "R-3m", "share_of_atoms": 0.8, "formation_energy_eV_per_atom": -0.082, "structure_is_from": "the Materials Project"}, {"formula": "Pt", "share_of_atoms": 0.2}], "energy_above_that_mixture_meV_per_atom": 46}, "structure": {"cell": {"a": 23.441, "b": 2.776, "c": 4.896, "beta": 93.83}, "sites": [["Pt", "2a", 0, 0, 0], ["Pt", "2a", 0.0997, 0, 0.7042], ["Pt", "2a", 0.2011, 0, 0.4084], ["Pt", "2a", 0.5026, 0, 0.5026], ["Pt", "2a", 0.6975, 0, 0.9002], ["Pt", "2a", 0.7984, 0, 0.6016], ["Ag", "2a", 0.2995, 0, 0.102], ["Ag", "2a", 0.3988, 0, 0.8014], ["Ag", "2a", 0.6009, 0, 0.2049], ["Ag", "2a", 0.9012, 0, 0.3066]], "relaxed_in": "r²SCAN", "before_relaxation": {"source": "a calculated one from the Alexandria database", "space_group": "Cm", "cell": {"a": 23.649, "b": 2.802, "c": 4.929, "beta": 94.02}, "sites": [["Pt", "2a", 0, 0, 0], ["Pt", "2a", 0.0994, 0, 0.7037], ["Pt", "2a", 0.2008, 0, 0.4052], ["Pt", "2a", 0.5028, 0, 0.5035], ["Pt", "2a", 0.6971, 0, 0.8961], ["Pt", "2a", 0.798, 0, 0.6028], ["Ag", "2a", 0.2992, 0, 0.1028], ["Ag", "2a", 0.399, 0, 0.8012], ["Ag", "2a", 0.6006, 0, 0.2045], ["Ag", "2a", 0.9014, 0, 0.3065]]}}, "notes_on_the_results": {"notes": ["Another structure of this formula, one from Alexandria in space group R-3m, lies 24 meV per atom below the crystal. That structure has a formation energy of −0.044 eV per atom and 15.9 Å³ per atom, and is listed with 5 atoms in its primitive cell. On its own mesh of k-points, that structure's gap is zero in r²SCAN.", "No lower state came from starting with parallel or opposed spins. The first, coarse run had moments, which died in the relaxation."]}, "run_times": {"relaxation_and_ground_state": ["The learned potential PET-MAD, first guess at the structure, which DFT may not use (10 atoms): 10 s on 4 vCPUs (AMD EPYC).", "Our DFT code, r²SCAN single point, 3 runs (10 atoms): from 33 s (64 k-points, spin-polarised) to 68 s (324 k-points, light settings) on 4 vCPUs (Intel Xeon), summing to 2.5 min.", "Our DFT code, r²SCAN single point, 21 runs: from 10 s (10 atoms, 240 k-points, spin-polarised, light settings) to 53 s (20 atoms, 162 k-points, spin-polarised, light settings) on 16 vCPUs, summing to 9.2 min.", "Our DFT code, r²SCAN relaxation, 2 runs (10 atoms, 320 k-points, spin-polarised, 5 steps): 30 to 37 s each on 16 vCPUs (AMD EPYC).", "Our DFT code, r²SCAN single point with band energies (10 atoms, 320 k-points, bands at 414 k-points): 27 s on 16 vCPUs (Intel Xeon).", "Our DFT code, r²SCAN single point with density of states (10 atoms, 144 k-points, 1,152-point k-mesh for the density of states): 23 s on 16 vCPUs (Intel Xeon).", "Our DFT code, r²SCAN+SOC single point with density of states (10 atoms, 144 k-points, 1,152-point k-mesh for the density of states): 2.0 min on 16 vCPUs (Intel Xeon).", "Together these used 3.7 vCPU-hours."]}}